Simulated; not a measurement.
{"property": "migration barrier of a dopant or an impurity", "host": "TiSi2", "host_structure": "C54", "guest": "Mg", "defect": "Mg on a site of Ti, paired with a vacancy of Ti", "definition": "The highest point of the lowest path that was found on which the guest can travel without end in at least one direction, counted from the defect's lowest form (a form is a relaxed local minimum). As for diffusion in equilibrium, the path needn't pass through that form, though a guest that starts there has to get out of it first. Only paths on which the vacancy stays within 4.9 Å of the guest's site count, so the path has any way that the vacancy needs round the guest as well as their exchange. At most one host atom may be on a site of another element, and it has to stay near the guest. It leaves out the energy to form the vacancy.", "method": "Plane-wave PAW DFT in our DFT code, on the host's r²SCAN lattice, with the supercell fixed and all atoms free. Forms were relaxed from many starts and joined by climbing-image elastic bands, in r²SCAN at 420 eV, in 96 sites with 2×2×2 k-points. In all it took 58 relaxations and 90 bands in r²SCAN. r²SCAN's barrier is from single points on the deciding structures, at 520 eV with 4×4×4 k-points. It has no spin polarisation. There is no zero-point, thermal, spin–orbit or added dispersion term.", "known_errors": "r²SCAN missed 10 measured activation energies of solutes in Cu and Al by 0.23 eV on average (at worst 0.56 too low). No other host was checked. The search can miss a lower form or path. A second one, with other random starts and twice the effort, moved 3 of 97 barriers by over 0.1 eV. VASP, on the same structures, came within 0.02 eV of 18 r²SCAN barriers of closed-shell defects in hosts with a gap, on average, and 0.11 at worst.", "doubts": ["Some of these results are doubtful; see the notes after them."], "migration_barrier_eV": {"r2SCAN": 4.07}, "r2SCAN_barrier_is_for_travel": "in all three dimensions, to within about 0.05 eV", "highest_hop_in_which_the_guest_moves": {"top_over_the_lowest_form_eV": {"r2SCAN": 2.85}, "top_over_its_own_lower_end_in_r2SCAN_as_relaxed_eV": 2.65}, "directions": {"about": "These are r²SCAN's as relaxed, and those by extent count from form A. Directions and planes are in the conventional cell, and stand for their equivalents, which together may span more dimensions than one path does. All but the lowest had a lighter search, and so are upper bounds.", "r2SCAN_barriers_by_extent_of_travel_eV": {"along [1 0 -1]": 4.0, "in all three dimensions": 4.02}}, "path": {"about": "Structures and energies here are r²SCAN's as relaxed, before the final single points, and energies count from form A. A letter stands for all of a form's copies by symmetry, and a hop may be taken either way. Up to five of the lowest forms are listed, with those on the path. Other atoms than those named may lie well off their sites.", "forms": {"A": {"r2SCAN_energy_eV": 0.0, "is": "Mg on a site of Ti, with a site of Ti empty 3.2 Å from its own. Nearest to the guest are 10 Si at 2.62 to 2.89 Å and 3 Ti at 3.16 to 3.21 Å."}, "B": {"r2SCAN_energy_eV": 0.08, "is": "Mg on a site of Ti, with a site of Ti empty 4.9 Å from its own. Nearest to the guest are 10 Si at 2.62 to 2.91 Å and 4 Ti at 3.15 to 3.28 Å."}, "C": {"r2SCAN_energy_eV": 0.09, "is": "Mg on a site of Ti, with a site of Ti empty 4.7 Å from its own. Nearest to the guest are 10 Si at 2.63 to 2.92 Å and 4 Ti at 3.17 to 3.25 Å."}, "D": {"r2SCAN_energy_eV": 0.17, "is": "Mg on a site of Ti, with a site of Ti empty 4.8 Å from its own. Nearest to the guest are 10 Si at 2.64 to 2.91 Å and 4 Ti at 3.18 to 3.21 Å."}, "E": {"r2SCAN_energy_eV": 0.23, "is": "Mg on a site of Ti, with a site of Ti empty 4.8 Å from its own. Nearest to the guest are 4 Si at 2.64 to 2.65 Å, 6 Si at 2.86 to 2.89 Å and 4 Ti at 3.18 to 3.20 Å."}, "F": {"r2SCAN_energy_eV": 1.86, "is": "Mg 0.4 Å from a site of Si, with a site of Ti empty 2.5 Å from its own, and a host atom on another element's site. Nearest to the guest are 8 Si at 2.61 to 3.00 Å and 3 Ti at 2.82 to 2.99 Å."}}, "hops": [{"hop": 1, "between": ["C", "B"], "largest_moves": "Ti by 3.3 Å", "r2SCAN_energies_along_it_eV": [0.09, 0.47, 1.82, 2.96, 4.0, 3.62, 2.59, 1.07, 0.32, 0.08], "is_the_highest": true}, {"hop": 2, "between": ["C", "C"], "largest_moves": "Mg by 4.5 Å", "r2SCAN_energies_along_it_eV": [0.09, 0.72, 1.81, 2.58, 2.75, 2.66, 2.29, 1.29, 0.73, 0.09]}, {"hop": 3, "between": ["B", "F"], "largest_moves": "Si by 2.3 Å and Mg by 2.0 Å", "r2SCAN_energies_along_it_eV": [0.09, 0.21, 0.55, 1.0, 1.54, 1.83, 1.91, 1.9, 1.86]}, {"hop": 4, "between": ["F", "F"], "largest_moves": "Si by 2.4 Å, Si by 2.4 Å, Si by 2.3 Å and Mg by 0.8 Å", "r2SCAN_energies_along_it_eV": [1.86, 2.13, 2.63, 2.84, 2.98, 3.26, 2.91, 2.33, 1.95, 1.86]}], "a_sequence_of_hops_that_repeats": [1, 2, 1, 3, 4, 3], "at_the_highest_saddle": "Nearest to the guest are 10 Si at 2.51 to 2.99 Å and 1 Ti at 3.09 Å.", "r2SCAN_top_of_the_lowest_path_found_that_passes_through_A_as_relaxed_eV": 4.02}, "r2SCAN_as_relaxed_by_sites_in_the_supercell_eV": {"96": 4.0}, "structures": {"about": "The cells are the host's r²SCAN ones. The atoms are those within 4.5 Å of the guest, in Å from it, as r²SCAN relaxed them. The saddle needn't lie beside the lowest form.", "space_group": "Fddd (70)", "conventional_cell_ang": [[4.78, 0.0, 0.0], [0.0, 8.231, 0.0], [0.0, 0.0, 8.519]], "supercell_ang": [[0.0, 8.231, -8.519], [0.0, -8.231, -8.519], [-9.56, 8.231, 0.0]], "lowest_form": ["Mg 0.00 0.00 0.00", "Si 1.22 0.72 2.21", "Si 1.28 -0.78 -2.18", "Si -1.22 -0.81 2.21", "Si -1.24 0.84 -2.21", "Si -2.46 1.36 0.04", "Si 2.48 1.39 -0.01", "Si -2.41 -1.53 -0.07", "Si 2.48 -1.43 0.05", "Si 0.01 2.88 0.02", "Si -0.09 -2.89 -0.02", "Ti 1.18 2.02 -2.12", "Ti 1.17 -2.09 2.13", "Ti -1.18 2.06 2.16", "Si -1.20 3.38 -2.11", "Si 1.22 3.36 2.13", "Si 1.19 -3.40 -2.13", "Si -1.20 -3.42 2.16", "Si -3.57 -0.72 -2.14", "Si 3.59 0.68 -2.14", "Si -3.58 0.68 2.16", "Si 3.61 -0.73 2.17", "Si -0.08 -1.43 -4.18", "Si 0.01 1.29 -4.28", "Si 0.00 1.30 4.29"], "highest_saddle": ["Mg 0.00 0.00 0.00", "Si -0.84 0.64 -2.28", "Si 1.17 0.87 2.11", "Si -1.27 -0.71 2.13", "Si 1.22 -0.74 -2.27", "Si 2.45 -1.36 -0.06", "Si -2.46 -1.35 -0.05", "Si 2.45 1.42 -0.16", "Si -0.02 -2.86 -0.10", "Si -0.04 2.93 -0.14", "Si -2.56 1.51 -0.31", "Ti 1.14 -2.01 2.04", "Ti -1.23 2.10 1.98", "Ti -1.23 -2.01 -2.21", "Ti 1.21 2.13 -2.26", "Si -1.26 -3.33 2.02", "Si 3.56 -0.63 2.06", "Si 1.15 3.46 2.00", "Si -1.27 3.27 -2.27", "Si 1.17 -3.35 -2.23", "Si -3.61 0.78 2.01", "Si 3.59 0.76 -2.26", "Si -0.04 -1.26 4.19", "Si -3.69 -1.02 -2.14", "Si -0.07 1.39 4.17"]}, "notes_on_the_results": {"doubts": ["1 of the search's elastic bands or relaxations gave no result, which could hide a lower path."]}, "warnings_in_any_run_including_those_set_aside": {"cutoff_below_recommended": "The cutoff of 420 eV is below the recommended 500 eV.", "neb_electronic_states": "The barrier may be based on energies from two different electronic states.", "neb_end_point": "The last end point is at least 1.762 eV higher than another geometry on the same side of the energy maximum, so the barrier from this end point is underestimated.", "barrier_in_doubt": "The path is highest at an end point, so it has no barrier, to the accuracy of force_tolerance."}, "run_times": ["a stretch of the search, which is many r²SCAN relaxations and elastic bands, in our DFT code, 7 runs (95 atoms): 1,982 to 7,393 s each on 16 vCPUs (AMD EPYC).", "r²SCAN single point, at the higher cutoff and on the finer mesh, in our DFT code, 7 runs (95 atoms): 104 to 171 s each on 16 vCPUs (AMD EPYC)."]}